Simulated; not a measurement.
{"formula": "LaPtAl2Si", "space_group": "I4mm", "property": "relaxed structure and formation energy", "method": {"name": "r²SCAN", "program": "dft", "known_error": "On alloys and other crystals with few anions or none in our tests, it missed measured formation enthalpies by 0.05 eV per atom and volumes by 1.5% on average. Its competing phases and elements may have used one too. Put on one zero, their energies agreed within 0.13 meV per atom in nine of ten, but about one magnetic run in fifty ended in another state."}, "notes": ["A learned potential took the relaxation's first steps, and DFT finished it. No distortion of lower symmetry was looked for, except any that an order of spins or orbitals brings, so the crystal may be unstable against one.", "The values with spin–orbit coupling rest on a further run, with no atom moved. All the others leave it out.", "The hull is built from a list of measured and predicted phases of these elements, in the same method. Most of those were relaxed by a learned potential and then loosely by DFT, which in a few left the potential's cell as it was.", "In our tests the cohesive energies of 22 transition metals missed by 0.4 eV per atom on average, and a compound carries its elements' errors in proportion.", "The states at the Fermi level are averaged over about 0.1 eV.", "The formation energy is relative to double hcp La, fcc Pt, fcc Al and diamond Si.", "Our list of phases has no other structure of this formula, so none was compared."], "values": {"formation_energy_eV_per_atom": -1.035, "energy_above_hull_meV_per_atom": 0, "cohesive_energy_eV_per_atom": 5.33, "band_gap_eV": 0.0, "states_at_fermi_level_per_eV_per_atom": 0.25, "unenhanced_sommerfeld_coefficient_mJ_per_K2_per_mol_of_atoms": 0.6, "density_g_per_cm3": 7.08, "volume_Å3_per_atom": 19.5, "magnetic_order": "none", "formation_energy_with_spin_orbit_eV_per_atom": -1.032, "band_gap_with_spin_orbit_eV": 0.0, "states_at_fermi_level_with_spin_orbit_per_eV_per_atom": 0.26, "dimensions_of_bonding": 3, "is_polar": true, "nearest_neighbours_Å": {"Pt–Si": 2.41, "Pt–Al": 2.47, "La–Si": 3.14}, "neighbours": {"La": "4 Si at 3.14 Å, 8 Al (4 at 3.31 and 4 at 3.53 Å) and 4 Pt at 3.41 Å", "Pt": "1 Si at 2.41 Å, 4 Al at 2.47 Å and 4 La at 3.41 Å", "Al": "2 Pt at 2.47 Å (120° apart), 2 Si at 2.72 Å, 4 Al at 3.02 Å and 4 La (2 at 3.31 and 2 at 3.53 Å) [distorted cuboctahedron]", "Si": "1 Pt at 2.41 Å, 4 Al at 2.72 Å and 4 La at 3.14 Å"}, "lowest_mixture_of_other_formulas": [{"formula": "La4Pt9Al24", "space_group": "P-1", "share_of_atoms": 0.493, "formation_energy_eV_per_atom": -0.968, "structure_is_by_analogy": true}, {"formula": "La2PtSi3", "space_group": "P6/mmm", "share_of_atoms": 0.32, "formation_energy_eV_per_atom": -1.102, "structure_is_from": "our own calculations"}, {"formula": "LaPt2Al4Si", "space_group": "P4/nmm", "share_of_atoms": 0.107, "formation_energy_eV_per_atom": -1.025, "structure_is_by_analogy": true}, {"formula": "LaAlSi", "space_group": "I4_1md", "share_of_atoms": 0.08, "formation_energy_eV_per_atom": -0.745, "structure_is_from": "the Materials Project"}], "energy_above_that_mixture_meV_per_atom": -36}, "structure": {"cell": {"a": 4.276, "c": 10.667}, "sites": [["La", "2a", 0, 0, 0], ["Pt", "2a", 0, 0, 0.3525], ["Al", "4b", 0, 0.5, 0.2364], ["Si", "2a", 0, 0, 0.5781]], "relaxed_in": "r²SCAN", "before_relaxation": {"source": "a calculated one from the Open Quantum Materials Database", "space_group": "I4mm", "cell": {"a": 4.283, "c": 10.705}, "sites": [["La", "2a", 0, 0, 0], ["Pt", "2a", 0, 0, 0.3544], ["Al", "4b", 0, 0.5, 0.2364], ["Si", "2a", 0, 0, 0.5805]]}}, "notes_on_the_results": {"notes": ["The relaxed crystal is itself among the listed phases, one from OQMD.", "No lower state came from starting with parallel or opposed spins."]}, "run_times": {"relaxation_and_ground_state": ["The learned potential PET-MAD, first guess at the structure, which DFT may not use (5 atoms): 11 s on 4 vCPUs (Intel Xeon).", "r²SCAN single point, 10 runs: from 9 s (5 atoms, 392 k-points, light settings) to 26 s (10 atoms, 200 k-points, spin-polarised, light settings) on 4 vCPUs (AMD EPYC), summing to 2.4 min.", "r²SCAN single point (10 atoms, 256 k-points, spin-polarised, light settings): 21 s on 16 vCPUs (AMD EPYC).", "r²SCAN relaxation (5 atoms, 400 k-points, 6 steps): 17 s on 4 vCPUs (AMD EPYC).", "r²SCAN single point with band energies (5 atoms, 512 k-points, bands at 199 k-points): 33 s on 4 vCPUs (AMD EPYC).", "r²SCAN single point with density of states (5 atoms, 243 k-points, 1,944-point k-mesh for the density of states): 12 s on 4 vCPUs (AMD EPYC).", "r²SCAN+SOC single point with density of states (5 atoms, 243 k-points, 1,944-point k-mesh for the density of states): 17 s on 16 vCPUs (AMD EPYC).", "Together these used 25 vCPU-minutes."]}}